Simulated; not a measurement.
{"series": "Defects on Si's site in 3C-SiC, at a charge of 0, as scatterers of heat", "what_changes": "the guest", "about": "These values are gathered from the members' own records, and the series may have further members that aren't given here. A pair of members is compared in the methods that have both. The methods disagree on it if two put it in opposite orders, each by more than any stated margin, and it's otherwise too close to tell if one is within that margin. Signs are counted likewise. A percentage is null where the mean size is within the margin. Agreement between methods doesn't show that they're right.", "quantities": [{"quantity": "the thermal resistivity that 1e20 defects per cm³ add at 300 K, in m K/kW", "methods_and_checks": ["Each value is from VASP's force constants in that method, our T-matrix for one defect, and phono3py's Boltzmann equation, with our own sum over the three lowest branches. HSE06 and PBEsol take part of their force constants from r²SCAN, so the three aren't independent. Scattering by free carriers is left out, and for dopants that give them the measured added resistivity is typically four times r²SCAN's. For other impurities r²SCAN's is typically off by a factor of 1.6, either way. Both missed our pass mark of 1.5. Defects nearly always lower the conductivity, so the tally of signs says little here."], "members": [{"member": "Li", "r²SCAN": 2.43, "HSE06": 2.53, "PBEsol": 2.52}, {"member": "Na", "r²SCAN": 2.94, "HSE06": 3.0, "PBEsol": 3.26}, {"member": "Ti", "r²SCAN": 1.8, "HSE06": 1.78, "PBEsol": 1.98}, {"member": "Cr", "r²SCAN": 1.72, "HSE06": 1.7, "PBEsol": 1.93}, {"member": "Mn", "note": "It's rough in r²SCAN and HSE06, for a reason that its own record gives.", "r²SCAN": 10.9, "HSE06": 10.1}, {"member": "Fe", "r²SCAN": 1.67, "HSE06": 1.6, "PBEsol": 1.88}, {"member": "Co", "note": "It's rough in every method, for a reason that its own record gives.", "r²SCAN": 9.96, "HSE06": 9.2, "PBEsol": 10.8}, {"member": "Cu", "r²SCAN": 2.55, "HSE06": 2.63, "PBEsol": 2.81}, {"member": "Zn", "note": "It's rough in every method, for a reason that its own record gives.", "r²SCAN": 3.73, "HSE06": 3.74, "PBEsol": 3.97}, {"member": "Ge", "r²SCAN": 2.09, "HSE06": 2.06, "PBEsol": 2.26}, {"member": "Y", "r²SCAN": 4.02, "HSE06": 3.98}, {"member": "Zr", "r²SCAN": 3.27, "HSE06": 3.26, "PBEsol": 3.56}, {"member": "Mo", "r²SCAN": 2.99, "HSE06": 2.97, "PBEsol": 3.31}, {"member": "Ru", "r²SCAN": 2.91, "HSE06": 2.9, "PBEsol": 3.22}, {"member": "Ag", "r²SCAN": 3.41, "HSE06": 3.41, "PBEsol": 3.66}, {"member": "Sn", "r²SCAN": 3.23, "HSE06": 3.2, "PBEsol": 3.47}, {"member": "La", "r²SCAN": 5.23, "HSE06": 5.09, "PBEsol": 6.16}, {"member": "Er", "r²SCAN": 5.04, "HSE06": 4.99}, {"member": "Hf", "r²SCAN": 4.58, "HSE06": 4.5, "PBEsol": 4.83}, {"member": "W", "note": "It's rough in PBEsol, for a reason that its own record gives.", "r²SCAN": 4.15, "HSE06": 4.02, "PBEsol": 4.56}, {"member": "Au", "r²SCAN": 4.31, "HSE06": 4.29, "PBEsol": 4.58}, {"member": "Pb", "r²SCAN": 4.33, "HSE06": 4.24, "PBEsol": 4.51}], "agreement": {"all methods": {"on_each_member's_sign": {"agree": 22, "disagree": 0}, "on_each_pair's_order": {"agree": 228, "disagree": 3}}, "HSE06 against r²SCAN": {"on_each_member's_sign": {"agree": 22, "disagree": 0}, "on_each_pair's_order": {"agree": 229, "disagree": 2}, "mean_difference": -0.0941, "mean_absolute_difference_as_percent_of_the_mean_size": 2.9, "mean_absolute_difference_in_changes_between_members_as_percent_of_their_mean_size": 8.2}, "PBEsol against r²SCAN": {"on_each_member's_sign": {"agree": 19, "disagree": 0}, "on_each_pair's_order": {"agree": 169, "disagree": 2}, "mean_difference": 0.314, "mean_absolute_difference_as_percent_of_the_mean_size": 8.9, "mean_absolute_difference_in_changes_between_members_as_percent_of_their_mean_size": 10.7}}}, {"quantity": "the fall in the conductivity, as a mean over directions, at 300 K with 1e20 defects per cm³, in per cent", "methods_and_checks": ["Each value is from VASP's force constants in that method, our T-matrix for one defect, and phono3py's Boltzmann equation, with our own sum over the three lowest branches. HSE06 and PBEsol take part of their force constants from r²SCAN, so the three aren't independent. Scattering by free carriers is left out, and for dopants that give them the measured added resistivity is typically four times r²SCAN's. For other impurities r²SCAN's is typically off by a factor of 1.6, either way. Both missed our pass mark of 1.5. Defects nearly always lower the conductivity, so the tally of signs says little here."], "members": [{"member": "Li", "r²SCAN": 53.6, "HSE06": 56.7, "PBEsol": 53.8}, {"member": "Na", "r²SCAN": 58.4, "HSE06": 60.8, "PBEsol": 60.1}, {"member": "Ti", "r²SCAN": 46.2, "HSE06": 47.9, "PBEsol": 47.8}, {"member": "Cr", "r²SCAN": 45.1, "HSE06": 46.8, "PBEsol": 47.2}, {"member": "Mn", "note": "It's rough in r²SCAN and HSE06, for a reason that its own record gives.", "r²SCAN": 83.9, "HSE06": 84.0}, {"member": "Fe", "r²SCAN": 44.4, "HSE06": 45.3, "PBEsol": 46.5}, {"member": "Co", "note": "It's rough in every method, for a reason that its own record gives.", "r²SCAN": 82.6, "HSE06": 82.6, "PBEsol": 83.3}, {"member": "Cu", "r²SCAN": 54.9, "HSE06": 57.6, "PBEsol": 56.5}, {"member": "Zn", "note": "It's rough in every method, for a reason that its own record gives.", "r²SCAN": 64.0, "HSE06": 65.9, "PBEsol": 64.7}, {"member": "Ge", "r²SCAN": 49.9, "HSE06": 51.6, "PBEsol": 51.2}, {"member": "Y", "r²SCAN": 65.7, "HSE06": 67.3}, {"member": "Zr", "r²SCAN": 60.9, "HSE06": 62.8, "PBEsol": 62.2}, {"member": "Mo", "r²SCAN": 58.8, "HSE06": 60.6, "PBEsol": 60.5}, {"member": "Ru", "r²SCAN": 58.2, "HSE06": 60.0, "PBEsol": 59.8}, {"member": "Ag", "r²SCAN": 61.9, "HSE06": 63.8, "PBEsol": 62.9}, {"member": "Sn", "r²SCAN": 60.7, "HSE06": 62.3, "PBEsol": 61.7}, {"member": "La", "r²SCAN": 71.4, "HSE06": 72.5, "PBEsol": 74.0}, {"member": "Er", "r²SCAN": 70.6, "HSE06": 72.1}, {"member": "Hf", "r²SCAN": 68.6, "HSE06": 69.9, "PBEsol": 69.1}, {"member": "W", "note": "It's rough in PBEsol, for a reason that its own record gives.", "r²SCAN": 66.4, "HSE06": 67.5, "PBEsol": 67.9}, {"member": "Au", "r²SCAN": 67.3, "HSE06": 68.9, "PBEsol": 67.9}, {"member": "Pb", "r²SCAN": 67.4, "HSE06": 68.7, "PBEsol": 67.6}], "agreement": {"margin": 1.0, "all methods": {"on_each_member's_sign": {"agree": 22, "disagree": 0}, "on_each_pair's_order": {"agree": 217, "disagree": 0, "too_close_to_tell": 14}}, "HSE06 against r²SCAN": {"on_each_member's_sign": {"agree": 22, "disagree": 0}, "on_each_pair's_order": {"agree": 218, "disagree": 0, "too_close_to_tell": 13}, "mean_difference": 1.58, "mean_absolute_difference_as_percent_of_the_mean_size": 2.5, "mean_absolute_difference_in_changes_between_members_as_percent_of_their_mean_size": 6.3}, "PBEsol against r²SCAN": {"on_each_member's_sign": {"agree": 19, "disagree": 0}, "on_each_pair's_order": {"agree": 161, "disagree": 0, "too_close_to_tell": 10}, "mean_difference": 1.26, "mean_absolute_difference_as_percent_of_the_mean_size": 2.1, "mean_absolute_difference_in_changes_between_members_as_percent_of_their_mean_size": 6.9}}}, {"quantity": "the guest's mean stiffness against being moved alone, as a change in per cent from that of the atom that it replaces", "methods_and_checks": ["Each value is from VASP's force constants in that method, our T-matrix for one defect, and phono3py's Boltzmann equation, with our own sum over the three lowest branches. HSE06 and PBEsol take part of their force constants from r²SCAN, so the three aren't independent. Scattering by free carriers is left out, and for dopants that give them the measured added resistivity is typically four times r²SCAN's. For other impurities r²SCAN's is typically off by a factor of 1.6, either way. Both missed our pass mark of 1.5."], "members": [{"member": "Li", "r²SCAN": -80.0, "HSE06": -81.0, "PBEsol": -80.0}, {"member": "Na", "r²SCAN": -69.0, "HSE06": -71.0, "PBEsol": -70.0}, {"member": "Ti", "r²SCAN": -6.0, "HSE06": -6.0, "PBEsol": -6.0}, {"member": "Cr", "r²SCAN": -17.0, "HSE06": -17.0, "PBEsol": -19.0}, {"member": "Mn", "note": "It's rough in r²SCAN and HSE06, for a reason that its own record gives.", "r²SCAN": -27.0, "HSE06": -32.0}, {"member": "Fe", "r²SCAN": -12.0, "HSE06": -9.0, "PBEsol": -14.0}, {"member": "Co", "note": "It's rough in every method, for a reason that its own record gives.", "r²SCAN": -30.0, "HSE06": -34.0, "PBEsol": -30.0}, {"member": "Cu", "r²SCAN": -60.0, "HSE06": -63.0, "PBEsol": -58.0}, {"member": "Zn", "note": "It's rough in every method, for a reason that its own record gives.", "r²SCAN": -64.0, "HSE06": -65.0, "PBEsol": -61.0}, {"member": "Ge", "r²SCAN": -3.0, "HSE06": -4.0, "PBEsol": -5.0}, {"member": "Y", "r²SCAN": -26.0, "HSE06": -27.0}, {"member": "Zr", "r²SCAN": -1.0, "HSE06": -2.0, "PBEsol": 0.0}, {"member": "Mo", "r²SCAN": -18.0, "HSE06": -20.0, "PBEsol": -22.0}, {"member": "Ru", "r²SCAN": -24.0, "HSE06": -21.0, "PBEsol": -24.0}, {"member": "Ag", "r²SCAN": -56.0, "HSE06": -57.0, "PBEsol": -53.0}, {"member": "Sn", "r²SCAN": -3.0, "HSE06": -4.0, "PBEsol": -5.0}, {"member": "La", "r²SCAN": -35.0, "HSE06": -35.0, "PBEsol": -34.0}, {"member": "Er", "r²SCAN": -21.0, "HSE06": -22.0}, {"member": "Hf", "r²SCAN": 10.0, "HSE06": 8.0, "PBEsol": 10.0}, {"member": "W", "note": "It's rough in PBEsol, for a reason that its own record gives.", "r²SCAN": -10.0, "HSE06": -14.0, "PBEsol": -13.0}, {"member": "Au", "r²SCAN": -52.0, "HSE06": -51.0, "PBEsol": -48.0}, {"member": "Pb", "r²SCAN": -10.0, "HSE06": -10.0, "PBEsol": -11.0}], "agreement": {"margin": 2.0, "all methods": {"on_each_member's_sign": {"agree": 21, "disagree": 0, "too_close_to_tell": 1}, "on_each_pair's_order": {"agree": 214, "disagree": 0, "too_close_to_tell": 17}}, "HSE06 against r²SCAN": {"on_each_member's_sign": {"agree": 21, "disagree": 0, "too_close_to_tell": 1}, "on_each_pair's_order": {"agree": 214, "disagree": 0, "too_close_to_tell": 17}, "mean_difference": -1.05, "mean_absolute_difference_as_percent_of_the_mean_size": 5.8, "mean_absolute_difference_in_changes_between_members_as_percent_of_their_mean_size": 7.5}, "PBEsol against r²SCAN": {"on_each_member's_sign": {"agree": 18, "disagree": 0, "too_close_to_tell": 1}, "on_each_pair's_order": {"agree": 161, "disagree": 0, "too_close_to_tell": 10}, "mean_difference": -0.158, "mean_absolute_difference_as_percent_of_the_mean_size": 5.5, "mean_absolute_difference_in_changes_between_members_as_percent_of_their_mean_size": 7.9}}}]}